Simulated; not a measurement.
{"material": "amorphous SiO₂/largely crystalline HfO₂ with an oxide layer of 75% Lu and 25% Zr", "family": "dipole layers between amorphous silica and largely crystalline hafnia", "design": {"dopant": "Lu", "codopant": "Zr", "share": 25}, "added_cations_1e14_per_cm2": {"Lu": 5.44, "Zr": 1.81}, "method": "Learned potentials made this structure. NEP89 quenched the two films, and PET-MAD relaxed them, and then, with every mass set to 25 u, melted the middle of the stack at 5000 K, held it at 3200 K for 4.5 ps, cooled it to 1400 K in 9 ps and then to 100 K, and relaxed it. r²SCAN at 500 eV (PAW, Γ point, dipole correction) then relaxed it for up to 12 steps, towards 0.12 eV/Å. Atoms tagged 0 stayed where the potentials put them, and those tagged 2 moved as one body. The undoped stacks' and crystalline oxides' values were calculated beforehand in the DFT code, with the same PAW files. A threshold shift is the vacuum step of a blank, which is the same stack with a layer of HfO₂, less this stack's.", "check_against_measurements": "This method missed its check: for six elements, differences between mean shifts were 0.32 V off, where 0.25 was allowed and predicting no change gives 0.44. That supports a large change's direction, and not its size. The other quantities are unchecked. No measured shift was compared for Lu. No measured shift was compared for Zr.", "limits": "There is no silicon channel, gate metal or fixed charge, and the layer was put at the interface by hand. The potentials have no explicit long-range electrostatics. PET-MAD's energies favour large dipoles more than r²SCAN's do, so it probably exaggerates differences between layers. The slab's free faces can set its gap. The melt's height is fixed by an assumed volume for each oxide, which the added thickness mostly repeats.", "note": "This is one small glass. Its step scatters from glass to glass by 0.6 to 1.2 V, depending on the layer, so only the mean of many is a prediction. A state's shares are as the DFT code divides it among the atoms, and another division would give other shares.", "zero_of_the_shifts": "The blank only adds HfO₂ to HfO₂, which should shift nothing, yet its vacuum step lies 0.26 ± 0.05 V from that of the stack with no layer, for an unknown cause. So the zero of these shifts is unsure by about that much, and those from the blank were mostly more negative than the measured ones. This layer's mean shift is negative from the blank and positive from the stack with no layer, so the calculation doesn't show which way it moves a threshold.", "threshold_shift_of_all_cells_V": {"mean": -0.255, "standard_error": 0.071, "cells": 127, "mean_from_the_stack_with_no_layer": 0.009}, "r2SCAN": {"vacuum_step_hafnia_less_silica_eV": -2.104, "slab_gap_eV": 3.889, "highest_filled_state_shares": {"Si": 0.03, "O": 0.87, "Hf": 0.0, "Lu": 0.1, "Zr": 0.0}, "lowest_empty_state_shares": {"Si": 0.0, "O": 0.41, "Hf": 0.55, "Lu": 0.01, "Zr": 0.04}, "threshold_shift_V": 0.263, "largest_force_left_eV_per_angstrom": 0.1, "dopants": {"Lu": {"effective_coordination_number": 4.9, "oxygen_bond_angstrom": 2.192, "share_of_its_oxygens_on_Si": 0.52, "share_of_its_oxygens_on_Hf": 0.4}, "Zr": {"effective_coordination_number": 4.45, "oxygen_bond_angstrom": 2.044, "share_of_its_oxygens_on_Si": 0.3, "share_of_its_oxygens_on_Hf": 0.4}}, "Si_O_Si_bridges": 42, "oxygens_on_one_Si": 12, "O_O_bonds": 0}, "structure_from_the_learned_potentials": {"cell_angstrom": [10.5, 10.5, 29.0], "elements": "Si O O O O Si Si O O O Si O Si O O Si Si O Si Si O O O O O O O Si O O Si O O O O O O O Si O Si Si O O Si O Si O O O O Si O O O O Si O O O Si O O Si O O Si O O Si Si Si O O O O Hf O O Hf Hf O O O O O Hf O O O O O Hf O O O Hf O O O O O O Hf O O Hf Hf Hf O O O O O Hf O O Hf Hf Hf O O Hf O O Hf O O O O Hf Hf O O Hf O Hf O Hf Hf O Hf Hf O O Lu Lu O O O O O Zr Lu Lu O O O Zr O O Lu Lu O O", "tags": "111110100100100011010101010011010011110010011010100100100001111001011011112111211211121112121122212211112122121221111112222221212122112222122222111111111111111111111", "positions_angstrom": [[9.508, 4.009, 11.528], [8.409, 3.886, 12.655], [0.252, 6.973, 12.22], [5.995, 7.368, 14.174], [9.462, 2.772, 10.489], [1.683, 9.349, 5.854], [9.283, 6.592, 9.559], [3.358, 4.165, 8.45], [4.925, 0.256, 5.611], [9.068, 9.16, 12.591], [9.61, 0.079, 6.038], [5.833, 0.377, 8.078], [3.73, 1.741, 11.291], [0.012, 7.313, 8.73], [5.95, 8.423, 5.282], [5.747, 9.278, 8.348], [8.109, 1.987, 9.965], [4.314, 2.876, 12.278], [7.364, 8.308, 6.126], [3.459, 9.505, 12.358], [2.105, 6.207, 7.697], [9.489, 5.329, 10.544], [8.967, 1.576, 5.86], [7.891, 0.939, 13.129], [4.511, 8.769, 7.403], [5.495, 8.665, 9.799], [7.072, 8.589, 7.709], [4.584, 9.181, 5.809], [8.32, 0.421, 10.519], [2.114, 1.828, 11.687], [1.116, 0.447, 8.159], [1.866, 9.767, 12.133], [8.209, 4.13, 6.55], [3.106, 8.949, 5.131], [8.205, 6.726, 12.983], [2.512, 5.56, 12.88], [3.747, 8.109, 11.601], [3.817, 9.52, 13.894], [8.014, 2.541, 6.782], [8.266, 6.064, 8.451], [9.247, 7.631, 12.097], [0.682, 6.831, 7.325], [0.907, 7.991, 6.247], [10.324, 0.828, 12.123], [6.574, 6.46, 12.942], [1.533, 2.036, 8.144], [8.832, 0.19, 12.051], [8.243, 2.182, 8.354], [1.675, 5.495, 10.295], [2.145, 10.183, 7.166], [6.48, 2.259, 6.374], [1.182, 0.503, 11.356], [10.131, 0.107, 7.596], [10.202, 5.732, 6.67], [4.003, 4.049, 15.292], [7.892, 6.78, 5.957], [8.597, 5.654, 6.901], [3.987, 2.076, 7.184], [8.492, 9.428, 5.718], [8.755, 7.737, 10.555], [1.262, 5.687, 11.899], [3.978, 6.396, 9.587], [6.782, 2.533, 10.665], [5.31, 1.259, 6.815], [0.48, 10.253, 5.16], [3.736, 1.965, 9.713], [3.064, 2.584, 8.382], [1.137, 0.117, 9.766], [5.953, 6.72, 11.467], [2.675, 5.5, 9.017], [4.773, 7.414, 10.571], [9.457, 2.925, 16.466], [1.52, 0.51, 18.062], [1.93, 8.446, 18.286], [1.899, 9.381, 22.056], [8.842, 0.1, 18.255], [7.016, 9.608, 18.313], [5.284, 8.406, 18.102], [8.898, 9.381, 22.054], [3.624, 9.55, 18.476], [1.892, 7.023, 19.78], [3.65, 9.055, 23.868], [3.648, 5.553, 20.244], [5.219, 5.573, 18.206], [0.156, 0.253, 20.158], [1.895, 1.409, 21.854], [0.321, 4.26, 18.643], [9.691, 2.613, 18.057], [3.703, 2.831, 20.032], [5.398, 4.13, 22.054], [7.266, 2.803, 19.491], [8.899, 4.133, 22.058], [5.386, 6.981, 19.719], [7.065, 5.562, 16.399], [3.648, 1.362, 23.808], [0.148, 6.614, 23.819], [3.65, 10.494, 22.338], [9.023, 7.858, 17.813], [7.149, 6.613, 23.814], [1.9, 4.133, 22.053], [0.037, 8.024, 19.9], [7.145, 0.337, 20.184], [5.433, 0.449, 18.257], [5.484, 1.756, 19.737], [0.151, 3.803, 23.867], [7.19, 8.07, 19.754], [5.398, 7.909, 23.444], [0.148, 10.496, 22.338], [6.916, 4.374, 18.179], [7.147, 3.803, 23.869], [0.227, 2.863, 20.168], [0.148, 9.057, 23.867], [8.896, 1.409, 21.857], [3.535, 0.295, 20.094], [3.579, 4.323, 18.654], [2.466, 1.892, 14.945], [1.91, 5.601, 18.316], [8.992, 1.536, 19.732], [8.858, 6.842, 19.725], [8.898, 7.909, 23.445], [8.9, 6.66, 21.86], [3.65, 6.613, 23.816], [5.398, 2.658, 23.444], [5.396, 1.408, 21.858], [0.148, 1.363, 23.81], [1.863, 1.681, 19.763], [7.147, 9.054, 23.868], [6.924, 9.755, 16.26], [5.396, 6.656, 21.86], [8.903, 5.286, 18.312], [8.899, 2.658, 23.443], [1.898, 7.91, 23.448], [5.175, 3.095, 17.908], [7.049, 5.505, 20.064], [0.149, 5.248, 22.345], [5.4, 9.38, 22.052], [3.65, 5.247, 22.343], [7.149, 1.362, 23.815], [0.052, 9.371, 18.309], [7.149, 5.245, 22.342], [1.897, 6.66, 21.863], [1.899, 2.658, 23.44], [7.15, 10.496, 22.341], [3.648, 3.804, 23.868], [5.926, 1.784, 14.704], [8.989, 6.261, 16.371], [4.397, 2.005, 16.012], [3.508, 10.35, 16.519], [10.187, 4.395, 16.325], [0.491, 4.243, 12.256], [0.14, 5.548, 20.221], [3.681, 8.064, 20.028], [5.221, 5.664, 15.374], [7.76, 0.94, 15.254], [6.558, 2.88, 12.74], [4.124, 7.063, 16.002], [0.313, 9.439, 16.26], [4.253, 0.248, 11.61], [1.468, 0.498, 16.023], [7.833, 2.928, 16.401], [6.086, 5.0, 13.489], [2.668, 3.544, 13.523], [4.986, 8.87, 15.437], [1.99, 3.083, 18.178], [10.031, 1.66, 15.638]]}, "structure_after_r2SCAN": {"cell_angstrom": [10.5, 10.5, 29.0], "elements": "Si O O O O Si Si O O O Si O Si O O Si Si O Si Si O O O O O O O Si O O Si O O O O O O O Si O Si Si O O Si O Si O O O O Si O O O O Si O O O Si O O Si O O Si O O Si Si Si O O O O Hf O O Hf Hf O O O O O Hf O O O O O Hf O O O Hf O O O O O O Hf O O Hf Hf Hf O O O O O Hf O O Hf Hf Hf O O Hf O O Hf O O O O Hf Hf O O Hf O Hf O Hf Hf O Hf Hf O O Lu Lu O O O O O Zr Lu Lu O O O Zr O O Lu Lu O O", "tags": "111110100100100011010101010011010011110010011010100100100001111001011011112111211211121112121122212211112122121221111112222221212122112222122222111111111111111111111", "positions_angstrom": [[9.539, 3.932, 11.479], [8.43, 3.866, 12.603], [0.215, 6.869, 12.289], [5.791, 7.276, 13.959], [9.51, 2.651, 10.501], [1.683, 9.349, 5.854], [9.308, 6.539, 9.552], [3.358, 4.165, 8.45], [4.925, 0.256, 5.611], [9.021, 9.066, 12.616], [9.61, 0.079, 6.038], [5.833, 0.377, 8.078], [3.751, 1.617, 11.22], [0.012, 7.313, 8.73], [5.95, 8.423, 5.282], [5.747, 9.278, 8.348], [8.15, 1.892, 9.944], [4.317, 2.722, 12.239], [7.364, 8.308, 6.126], [3.481, 9.401, 12.196], [2.105, 6.207, 7.697], [9.56, 5.227, 10.466], [8.967, 1.576, 5.86], [7.882, 0.869, 13.015], [4.511, 8.769, 7.403], [5.52, 8.638, 9.79], [7.072, 8.589, 7.709], [4.584, 9.181, 5.809], [8.396, 0.313, 10.451], [2.133, 1.675, 11.644], [1.116, 0.447, 8.159], [1.877, 9.567, 11.964], [8.209, 4.13, 6.55], [3.106, 8.949, 5.131], [8.161, 6.657, 13.102], [2.528, 5.5, 12.885], [3.857, 7.951, 11.62], [3.789, 9.641, 13.714], [8.014, 2.541, 6.782], [8.266, 6.064, 8.451], [9.216, 7.532, 12.152], [0.682, 6.831, 7.325], [0.907, 7.991, 6.247], [10.362, 0.659, 12.141], [6.516, 6.351, 12.844], [1.533, 2.036, 8.144], [8.847, 0.083, 12.001], [8.243, 2.182, 8.354], [1.696, 5.524, 10.308], [2.145, 10.183, 7.166], [6.48, 2.259, 6.374], [1.189, 0.363, 11.309], [10.131, 0.107, 7.596], [10.202, 5.732, 6.67], [3.768, 3.874, 15.168], [7.892, 6.78, 5.957], [8.597, 5.654, 6.901], [3.987, 2.076, 7.184], [8.492, 9.428, 5.718], [8.748, 7.608, 10.612], [1.282, 5.649, 11.905], [4.011, 6.366, 9.532], [6.822, 2.409, 10.653], [5.31, 1.259, 6.815], [0.48, 10.253, 5.16], [3.756, 1.961, 9.68], [3.064, 2.584, 8.382], [1.117, 0.049, 9.727], [6.077, 6.606, 11.311], [2.675, 5.5, 9.017], [4.85, 7.337, 10.506], [9.228, 2.918, 16.006], [1.167, 0.47, 17.618], [1.57, 8.412, 17.872], [1.562, 9.35, 21.589], [8.481, 0.107, 17.751], [6.71, 9.507, 17.954], [4.947, 8.34, 17.695], [8.561, 9.35, 21.588], [3.278, 9.471, 18.1], [1.539, 6.966, 19.319], [3.312, 9.024, 23.402], [3.343, 5.472, 19.756], [4.912, 5.505, 17.695], [-0.192, 0.209, 19.696], [1.558, 1.377, 21.388], [0.013, 4.237, 18.185], [9.406, 2.585, 17.608], [3.381, 2.775, 19.546], [5.061, 4.098, 21.588], [6.989, 2.747, 19.072], [8.562, 4.102, 21.591], [5.039, 6.883, 19.251], [6.781, 5.524, 16.019], [3.311, 1.331, 23.342], [-0.19, 6.583, 23.353], [3.313, 10.463, 21.871], [8.667, 7.824, 17.396], [6.812, 6.582, 23.347], [1.563, 4.102, 21.586], [-0.314, 7.985, 19.459], [6.814, 0.275, 19.733], [5.115, 0.402, 17.779], [5.18, 1.713, 19.273], [-0.186, 3.772, 23.401], [6.847, 7.983, 19.352], [5.061, 7.878, 22.978], [-0.19, 10.465, 21.872], [6.654, 4.316, 17.738], [6.81, 3.772, 23.403], [-0.096, 2.833, 19.727], [-0.189, 9.026, 23.401], [8.559, 1.378, 21.391], [3.206, 0.252, 19.662], [3.271, 4.249, 18.142], [2.278, 1.759, 14.668], [1.595, 5.563, 17.857], [8.684, 1.528, 19.263], [8.536, 6.783, 19.257], [8.561, 7.878, 22.979], [8.563, 6.629, 21.394], [3.313, 6.582, 23.35], [5.061, 2.626, 22.977], [5.059, 1.377, 21.392], [-0.189, 1.332, 23.344], [1.53, 1.652, 19.295], [6.81, 9.023, 23.402], [6.697, 9.515, 15.94], [5.059, 6.625, 21.394], [8.612, 5.243, 17.861], [8.562, 2.627, 22.977], [1.56, 7.879, 22.982], [4.943, 3.013, 17.545], [6.714, 5.439, 19.6], [-0.188, 5.217, 21.879], [5.062, 9.348, 21.586], [3.312, 5.216, 21.877], [6.812, 1.331, 23.349], [-0.309, 9.334, 17.866], [6.812, 5.214, 21.876], [1.56, 6.629, 21.397], [1.562, 2.627, 22.974], [6.813, 10.465, 21.875], [3.311, 3.773, 23.402], [5.806, 1.556, 14.522], [8.674, 6.249, 15.843], [4.224, 1.757, 15.751], [3.17, 10.191, 16.178], [9.943, 4.389, 15.895], [0.537, 4.163, 12.199], [-0.178, 5.517, 19.768], [3.337, 7.98, 19.598], [4.867, 5.557, 15.095], [7.64, 0.722, 15.112], [6.561, 2.789, 12.702], [3.724, 6.952, 15.613], [-0.086, 9.379, 15.832], [4.246, 0.097, 11.367], [1.191, 0.374, 15.59], [7.61, 2.914, 15.952], [5.988, 4.889, 13.325], [2.529, 3.391, 13.324], [4.76, 8.715, 15.234], [1.663, 3.037, 17.732], [9.85, 1.626, 15.259]]}, "run_times": ["melt and quench of 2 cells with the learned potential PET-MAD, 64 runs (165 atoms): 2,137 to 4,841 s each on 4 vCPUs (AMD EPYC, Intel Xeon).", "r²SCAN relaxation, 127 runs (165 atoms): 140 to 736 s each on 16 vCPUs (AMD EPYC, Intel Xeon).", "HSE06 single point, 4 runs (165 atoms): 404 to 910 s each on 16 vCPUs (AMD EPYC, Intel Xeon)."]}